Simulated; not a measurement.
{"formula": "C7H14Ag2N4S2", "space_group": "P-1", "property": "band gap under pressure", "method": {"name": "r²SCAN+rVV10, from cells of slightly less and more volume with the shape and atoms relaxed, at 0 K", "program": "dft", "known_error": "In our tests of r²SCAN on nine mostly stiff crystals without moments, the gap's dE/d ln V was on average 1.0 eV from the measured one and its dE/dP 7 meV per GPa, though a soft crystal's error per GPa can be many times that."}, "notes": ["Its molecules, chains or layers are only weakly bound to one another, so the modulus, and any slope per GPa, is rough.", "The remaining notes are on the crystal's structure and ground state.", "r²SCAN+rVV10 puts Cu's and Ag's filled d levels too high, so such a compound's gap is typically 0.6 to 1.1 eV too narrow, and can close."], "caution": "Some of these results are doubtful; see the notes after them.", "structure": {"cell": {"a": 5.872, "b": 6.732, "c": 15.628, "alpha": 85.33, "beta": 84.55, "gamma": 79.87}, "sites": [["Ag", "2i", 0.0626, 0.2313, 0.0492], ["Ag", "2i", 0.145, 0.2695, 0.5239], ["C", "2i", 0.2466, 0.763, 0.3269], ["C", "2i", 0.3635, 0.8745, 0.7934], ["C", "2i", 0.3529, 0.6743, 0.576], ["C", "2i", 0.3951, 0.6521, 0.8224], ["C", "2i", 0.4079, 0.7776, 0.0499], ["C", "2i", 0.4168, 0.0648, 0.2528], ["C", "2i", 0.4606, 0.8443, 0.2867], ["N", "2i", 0.1283, 0.875, 0.4008], ["N", "2i", 0.1717, 0.5887, 0.8529], ["N", "2i", 0.3988, 0.2557, 0.9791], ["N", "2i", 0.4816, 0.2688, 0.4583], ["H", "2i", 0.0632, 1.0196, 0.3802], ["H", "2i", 0.0821, 0.5785, 0.8013], ["H", "2i", 0.1205, 0.7692, 0.2791], ["H", "2i", 0.2023, 0.4479, 0.8831], ["H", "2i", 0.2496, 0.8876, 0.4418], ["H", "2i", 0.2225, 0.9097, 0.7502], ["H", "2i", 0.2947, 0.6047, 0.35], ["H", "2i", 0.3088, 0.9644, 0.8495], ["H", "2i", 0.2787, 0.0891, 0.2085], ["H", "2i", 0.3572, 0.1625, 0.3061], ["H", "2i", 0.4095, 0.1761, 0.6656], ["H", "2i", 0.4797, 0.5633, 0.7687], ["H", "2i", 0.4619, 0.2491, 0.7662], ["H", "2i", 0.5079, 0.6202, 0.8753], ["S", "2i", 0.1166, 0.6006, 0.6216], ["S", "2i", 0.1391, 0.8228, 0.0918]], "relaxed_in": "r²SCAN+rVV10", "starting_structure": "a measured one from the Crystallography Open Database"}, "values": {"gap_slope_with_pressure_meV_per_GPa": 64.6, "gap_slope_with_log_volume_eV": -0.99, "least_direct_gap_slope_with_log_volume_eV": -0.47, "hydrostatic_bulk_modulus_GPa": 15.3}, "ground_state": {"method": "r²SCAN+rVV10", "program": "dft", "energy_above_hull_meV_per_atom": 166, "band_gap_eV": 3.23, "magnetic_order": "none"}, "notes_on_the_results": {"notes": ["With 2% less and more volume (steps of 0.02 in ln V), and the shape and atoms relaxed, the pressure changes by +0.33 and −0.28 GPa, which is a bulk modulus of 15.3 GPa. Each 1% of volume changes a by 0.35%, b by 0.30% and c by 0.35%, and the angles too.", "The r²SCAN+rVV10 gap changes by +22 meV when squeezed and by −17 meV when stretched, so dE/d ln V is −0.99 eV and dE/dP is 64.6 meV per GPa.", "The least direct gap changes by +10 meV when squeezed and by −8 meV when stretched, so its dE/d ln V is −0.47 eV and its dE/dP is 31.1 meV per GPa.", "A slope of under 1 eV in the volume is within the method's error, so even its sign is unsure.", "The remaining notes are on the crystal's structure and ground state.", "Its volume ends 7% smaller than in the measured structure from which it began. The calculation leaves out thermal and zero-point expansion."]}, "run_times": {"this_property": ["r²SCAN+rVV10 relaxation in a fixed cell, 11 runs (58 atoms, 72 k-points): from 36 s (1 step) to 2.0 min (9 steps) on 16 vCPUs (AMD EPYC), summing to 15 min.", "r²SCAN+rVV10 single point with band energies, 3 runs (58 atoms, 16 k-points, bands at 42 k-points): 21 to 22 s each on 16 vCPUs (AMD EPYC), summing to 64 s.", "Together these used 4.3 vCPU-hours."]}}